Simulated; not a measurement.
{"formula": "Sr2Ir2InSi", "space_group": "P4mm", "property": "Mössbauer parameters", "of": {"nucleus": "193Ir"}, "method": {"name": "r²SCAN", "program": "dft", "known_error": "These runs use's own PAW data, which differ from the ground state's."}, "notes": ["Spin–orbit coupling is left out, which can move the gradients at and beside Ir and In. In our tests it moved some heavy elements' by next to nothing, and Bi's in Bi₂Se₃ by over half.", "Where the asymmetry is near 1, the signs and Vzz's axis say little."], "values": {"sites": {"Ir": {"isomer_shift_mm_per_s": -0.28, "quadrupole_splitting_mm_per_s": 1.84, "Vzz_1e21_V_per_m2": 10.6, "asymmetry": 0.89, "Vzz_axis": "along c"}}}, "structure": {"cell": {"a": 4.348, "c": 7.723}, "sites": [["Sr", "1a", 0, 0, 0], ["Sr", "1b", 0.5, 0.5, 0.3716], ["Ir", "2c", 0.5, 0, 0.7032], ["In", "1a", 0, 0, 0.4921], ["Si", "1b", 0.5, 0.5, 0.8351]], "relaxed_in": "r²SCAN", "starting_structure": "a calculated one from the Open Quantum Materials Database"}, "ground_state": {"method": "r²SCAN", "program": "dft", "energy_above_hull_meV_per_atom": 71, "magnetic_order": "none"}, "notes_on_the_results": {"notes": ["The parameters are for atoms at rest. Velocities are for the γ ray of 73 keV. The splitting has the sign of eQVzz, for the ground level's tabulated quadrupole moment Q of +751 mb (Stone, IAEA, INDC(NDS)-0833, 2021).", "By Löwdin's projections in the DFT code, Ir's d orbitals hold 8.14 electrons, and dxy + dx²−y² − (dxz + dyz)/2 − dz² is −0.23, with z along the axis of Vzz. These counts move charge from anions to cations, so they compare only between sites with like neighbours, and to about 0.03 electron. A positive imbalance makes Vzz more positive, but uneven p orbitals, which aren't counted, often outweigh it.", "The isomer shift is against Ir metal, from the density at the nucleus by a straight line that is fitted to the measured shifts of 7 sites. So few sites make the known error itself unsure, and five of them are complex ions, which we calculated in salts of our own choice."]}, "run_times": {"this_property": ["r²SCAN single point with electric field gradients (6 atoms, 2,700 k-points): 48 s on 4 vCPUs (Intel Xeon).", "r²SCAN single point with electric field gradients on a coarser k-mesh as a check (6 atoms, 1,280 k-points): 28 s on 4 vCPUs (Intel Xeon).", "r²SCAN single point (6 atoms, 576 k-points): 28 s on 4 vCPUs (AMD EPYC).", "Together these used 6.9 vCPU-minutes."]}}